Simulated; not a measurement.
{"formula": "CaLu2O4", "space_group": "Pnma", "property": "point defect", "of": {"defect": "Cl on O's site", "site": ["O", "4c", 0.0781, 0.25, 0.5801]}, "method": {"name": "r²SCAN supercell at one k-point, searched from several starting structures in PBEsol, relaxed in VASP, given its energies by single points in our DFT code, corrected for its size, and set against HSE06's band edges", "program": "VASP 6.6.1 for the supercells' structures, with our DFT code for their energies, our DFT code for the band edges and the permittivity, and pydefect 0.10.1 for the correction", "known_error": "Twenty donors' levels were 0.15 eV from measured ones on average, but the seven deeper than 0.1 eV were 0.4 off and the worst 1.4; formation energies were 0.5 eV off for Schottky and Frenkel pairs, nearly all in halides, and a like calculation of neutral oxygen vacancies was 0.8 eV off. All those tests but the oxygen vacancies' had VASP's energies for the supercells, and not our DFT code's. The cells weren't relaxed again in our DFT code, which would usually change the energies only slightly."}, "notes": ["The remaining notes are on the crystal's structure and ground state.", "The gap in r²SCAN is typically 20 to 30% too narrow, by our tests."], "caution": "Some of these results are doubtful; see the notes after them.", "values": {"host_band_gap_eV": 5.35, "stable_charges": [1, 0], "further_charges_may_be_stable": true, "transition_levels": [{"charges": "+1/0", "above_valence_band_eV": null, "below_conduction_band_eV": null}], "formation_energy_with_fermi_level_at_valence_band_top_eV": {"+1": -2.3, "0": null}, "formation_energy_with_fermi_level_in_mid_gap_eV": 0.38, "growth_for_these_energies": {"favours_the_defect": "most", "chemical_potentials_from_elements_at_0_K_eV": {"Cl": -4.15, "O": -6.43}, "in_equilibrium_with": ["the phases into which the crystal would decompose, in its place", "elemental Lu", "solid CaO from the Materials Project", "solid Lu₂O₃ from the Materials Project", "solid Ca₄OCl₆ from the Materials Project"]}, "unpaired_electrons": {"+1": 0, "0": 1}}, "structure": {"cell": {"a": 9.692, "b": 3.285, "c": 11.549}, "sites": [["Ca", "4c", 0.2454, 0.25, 0.1489], ["Lu", "4c", 0.0769, 0.25, 0.8895], ["Lu", "4c", 0.0786, 0.25, 0.3876], ["O", "4c", 0.0781, 0.25, 0.5801], ["O", "4c", 0.2866, 0.25, 0.8185], ["O", "4c", 0.3685, 0.25, 0.5214], ["O", "4c", 0.491, 0.25, 0.2858]], "relaxed_in": "r²SCAN", "starting_structure": "a measured one from the Crystallography Open Database"}, "ground_state": {"method": "r²SCAN", "program": "our DFT code", "energy_above_hull_meV_per_atom": 32, "magnetic_order": "none"}, "notes_on_the_results": {"notes": ["Charges from +1 to −1 were calculated, in a supercell of 84 atoms whose images lie 9.7 Å apart. There, at one mean-value k-point, away from Γ, VASP relaxed twelve defect structures with PBEsol, and then, with r²SCAN, the best at each charge that the defect held. A relaxation stops, often at its first step in the second functional, once it is predicted to gain under 4 meV more in the first or 8 meV in the second, and that gain is counted. One that runs out of steps may have up to 50 meV left. The size correction (after Kumagai and Oba) uses a static permittivity of 18 to 48 by axis. Of three sites it is on the one that is lowest at a charge of +1, by 0.26 and 0.26 eV in PBEsol. Its other charges were started only there, and on another site its levels may differ. Of the four sites that O has, only three were calculated.", "Aligned by the mean electrostatic potential, HSE06's valence-band top lies 0.94 eV below r²SCAN's, and its conduction-band bottom 0.35 eV above r²SCAN's, whose gap is 4.05 eV with the supercell's settings. Unless it is said below, a deep level stays put while those edges move, so its depth changes by that edge's shift.", "The formation energies and levels are from single points in our DFT code with r²SCAN, at the same k-point, on the structures that VASP relaxed: the perfect cell's and the defect's at a charge of +1, and also as the trapped electron distorts it. The elements' energies are our DFT code's too, as the chemical potentials are. The structures, the spins, the orbitals that decide which states count and the relaxation that follows a capture are VASP's. So are r²SCAN's own gap and band edges above.", "It isn't known whether the defect can turn negative.", "At a charge of +1, it has 3 Lu at 2.60 Å, 2 Ca at 2.61 Å and 5 O at 2.81 to 3.03 Å, where O had 3 Lu at 2.22 to 2.27 Å, 2 Ca at 2.50 Å and 5 O at 2.89 to 2.96 Å. At a charge of 0 the defect has the localised electron. It is shared by two Lu, which close from 3.17 to 3.04 Å and hold 28% and 22% of its orbital.", "These energies put the crystal 32 meV per atom above its competing phases of other formulas, so it is taken as level with them, which narrows the chemical potentials' range or fixes them.", "The following capture's numbers are only for information, and aren't settled, since the energy of one of its two charges isn't. At a charge of 0 the defect can capture a hole from the valence-band top, which frees 4.76 eV. The atoms then move, by 3.4 amu^½ Å in mass-weighted distance, and give 1.14 eV to phonons, so the emission peaks at 3.62 eV. Of that relaxation, 0.38 eV is the correction for the cell's size, mostly for the ions' polarisation beyond it. The motion and its forces are only those within the cell. By the forces that set off that motion, the phonons' mean energy is 52 meV, and so the Huang–Rhys factor is 22. That makes the band 0.57 eV wide at half its height in the cold, and 0.66 eV at 300 K. The two states' parabolas cross 2.9 eV up, which is the classical barrier to capture without light. Any error in HSE06's gap passes into these energies.", "At a charge of −1 the extra electrons spread widely from each of the search's usual starting structures that settled in PBEsol, whose conduction band lies too low. So four distorted starting structures were relaxed again at a k-point where that band lies 0.70 eV higher. None gave a settled structure with those electrons localised in the gap. A DX centre isn't ruled out.", "At a charge of 0 the electron is loosely trapped. In our tests such ones came out up to 1.1 eV deeper than in HSE06, so that charge's energy and levels aren't settled.", "These numbers aren't settled, and are only for information. With the Fermi level at the valence-band top, the formation energy came out at 2.46 eV at a charge of 0. A localised carrier's energy is from an orbital of the distorted cell without it, and moves with its band edge from r²SCAN to HSE06. Counted from the valence-band top, the runs put the level (+1/0) at 4.75 eV.", "Cl₂ and O₂ are taken as no richer than at 1000 K and 1 bar, and all else is at 0 K. With the Fermi level less than 2.30 eV above the valence-band top its energy is below zero, so it would form until it had pushed the Fermi level back. The supercell's shape and volume were held, and the strain around this Cl reaches its images, so the formation energies may be too high or too low.", "Only the nearest neighbours are listed, so longer bonds may be left out. HSE06 often makes so wide a gap too narrow, by a few tenths of an eV or, in the widest, by over 2 eV, so levels may lie further from one edge or both than is given, and one just inside the true gap may be missed. The edges' error also passes into the formation energies of charged states, and of those with a shallow or localised carrier."]}, "run_times": {"this_property": ["Our DFT code, r²SCAN single point, 4 runs: from 21 s (28 atoms, 24 k-points) to 44 s (84 atoms, 1 k-point, charged cell) on 4 vCPUs (Intel Xeon), summing to 2.4 min.", "Our DFT code, HSE06 single point (28 atoms, 12 k-points): 70 s on 16 vCPUs (Intel Xeon).", "Our DFT code, r²SCAN single point with band energies, 2 runs (28 atoms, 81 k-points): 30 s (bands at 4 k-points) and 48 s (bands at 13 k-points) on 4 vCPUs (Intel Xeon).", "Our DFT code, r²SCAN DFPT Γ-point phonons, permittivity and Born charges with their ground state (28 atoms, 24 k-points, further k-points of its own for the field's response): 1.8 min on 16 vCPUs (AMD EPYC).", "pydefect, finite-size charge corrections, 18 runs: 2 to 4 s each on 4 vCPUs, summing to 46 s.", "Its runs, timed or not, include those on the perfect crystal, and any on an element, but not those behind its hull of competing phases."]}}